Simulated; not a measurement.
{"material": "amorphous Fe₈₇Zr₁₃", "nominal_atomic_percent": {"Fe": 87.0, "Zr": 13.0}, "how_its_cells_were_made": "The learned potential PET-OMat-S 1.0 cooled 4 melts of about 100 atoms (starting temperature 1500 to 1900 K) at 12 to 15 K/ps, with its pressure corrected to DFT's, to 45% of their starting temperature, and then to 300 K in a few ps. VASP, in r²SCAN at one k-point, with collinear spin from a ferromagnetic start, then relaxed each glass's atoms and volume at 0 K. So fast a quench leaves more disorder than a real glass has, and the composition may really crystallise or unmix.", "cell": "Number 1 of 4. One cell's values scatter about the glass's.", "atoms_in_the_cell": {"Fe": 87, "Zr": 13}, "structure": {"method": "A learned potential's quench, relaxed in r²SCAN by VASP.", "cubic_cell_side_angstrom": 11.02, "positions_angstrom": {"Fe": [[7.13, 7.52, 2.02], [6.68, 1.77, 9.69], [8.52, 0.29, 10.34], [10.07, 5.34, 3.27], [10.86, 9.68, 1.63], [5.02, 9.82, 4.49], [6.27, 1.71, 7.14], [4.58, 10.29, 6.93], [9.57, 8.39, 3.58], [3.38, 6.12, 3.55], [4.02, 7.74, 5.86], [10.61, 2.68, 4.41], [3.89, 3.86, 4.08], [4.73, 8.17, 8.26], [2.33, 1.04, 10.25], [8.32, 2.18, 5.75], [2.78, 6.67, 7.89], [10.99, 0.76, 0.18], [7.31, 4.81, 9.21], [1.48, 5.52, 9.73], [5.92, 5.2, 2.59], [8.82, 10.99, 7.07], [0.98, 4.9, 4.65], [9.51, 7.5, 1.29], [1.26, 9.91, 9.6], [9.38, 4.42, 5.56], [5.44, 7.48, 3.79], [10.53, 3.29, 2.12], [0.68, 7.71, 0.05], [10.36, 6.92, 5.28], [0.74, 0.87, 2.47], [2.83, 7.98, 9.98], [7.27, 9.14, 4.0], [5.43, 2.72, 2.54], [3.22, 8.52, 3.45], [9.35, 1.3, 1.96], [5.3, 8.44, 10.61], [4.66, 3.56, 6.49], [1.91, 2.56, 3.71], [3.83, 1.79, 8.23], [4.69, 1.63, 11.01], [3.05, 5.32, 5.9], [1.67, 4.57, 2.49], [1.73, 7.41, 5.53], [2.7, 9.88, 5.47], [6.22, 3.83, 0.37], [5.97, 10.68, 0.08], [3.86, 4.28, 1.51], [5.2, 5.85, 7.44], [3.03, 1.85, 1.68], [10.02, 9.3, 10.44], [6.4, 3.38, 4.7], [8.63, 8.69, 5.96], [0.56, 7.77, 8.57], [8.05, 3.34, 2.85], [2.38, 6.1, 0.78], [2.05, 2.92, 6.23], [5.35, 3.53, 8.85], [6.9, 6.28, 0.08], [10.67, 1.69, 6.66], [7.13, 1.15, 3.71], [9.37, 4.1, 7.99], [10.97, 5.33, 0.79], [0.94, 9.67, 3.78], [8.63, 6.39, 7.1], [6.33, 8.16, 6.22], [6.94, 7.26, 8.72], [2.0, 0.46, 7.47], [3.27, 3.42, 10.32], [5.36, 5.54, 5.13], [1.24, 0.75, 5.07], [9.15, 8.75, 8.32], [2.92, 10.99, 3.32], [8.43, 5.3, 1.52], [7.11, 4.2, 6.87], [7.72, 8.58, 10.62], [2.54, 9.02, 7.68], [1.29, 3.22, 0.57], [10.5, 0.29, 8.83], [3.9, 10.4, 9.36], [5.39, 9.18, 2.0], [6.87, 10.78, 5.72], [5.16, 0.41, 2.37], [8.63, 1.95, 8.29], [7.07, 1.62, 1.13], [4.43, 7.06, 1.51], [3.03, 4.28, 8.11]], "Zr": [[4.51, 5.84, 10.01], [0.51, 5.33, 7.16], [8.12, 10.08, 1.7], [7.8, 6.27, 4.41], [4.24, 1.33, 5.15], [0.79, 2.76, 8.94], [0.94, 7.22, 2.77], [9.05, 3.1, 10.82], [6.72, 10.15, 8.54], [9.52, 6.36, 9.78], [9.57, 0.05, 4.36], [2.8, 9.81, 0.98], [0.14, 9.54, 6.55]]}}, "density": {"method": "The volume that VASP's r²SCAN gave after the learned potential's quench.", "known_error": "Against 31 measured amorphous metals it was 3% high on average, and its root-mean-square error in a change was 9%.", "g_per_cm3": 7.5}}